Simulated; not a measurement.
{"formula": "PbTe3", "space_group": "P4/mmm", "property": "surface energy and work function", "of": {"face": "(1 1 1)", "termination": "half a plane of PbTe, with 2 Te at 1.43 Å beneath it as cut"}, "method": {"name": "r²SCAN+rVV10 on a slab", "program": "dft", "known_error": "In our r²SCAN tests, work functions were 0.2 eV too low on average and up to 0.7 (37 faces of 16 crystals), and five elements' mean surface energies within 21% of measurement; compounds' are untested."}, "notes": ["The surface stress is rough: in our test on one face of a metal, it went from 0.8 to 1.9 N/m with the mesh and the thickness.", "The cut leaves half of one plane on each side, and a face that ends in a whole plane can have very different values.", "The cut breaks 6.5 Pb–Te (3.21 to 3.22 Å) and 6.5 Te–Te (3.21 to 3.22 Å) bonds per nm², for the two new faces together.", "The slab is bare and stoichiometric. A learned potential (PET-OMat) chose its cut and starting positions, from which r²SCAN+rVV10 relaxed it, with its middle held. A reconstruction may have been missed, and no other thickness was tried.", "The values leave out spin–orbit coupling."], "caution": "Some of these results are doubtful; see the notes after them.", "structure": {"cell": {"a": 4.534, "c": 6.442}, "sites": [["Pb", "1a", 0, 0, 0], ["Te", "1b", 0, 0, 0.5], ["Te", "1c", 0.5, 0.5, 0], ["Te", "1d", 0.5, 0.5, 0.5]], "relaxed_in": "r²SCAN+rVV10", "starting_structure": "a calculated one from the Alexandria database", "slab": {"atoms": 48, "thickness_A": 17.2, "surface_cell": {"a": 6.41, "b": 14.39, "gamma": 90.0}}}, "values": {"surface_energy_J_per_m2": 0.38, "work_function_eV": 4.44, "tensile_surface_stress_averaged_over_directions_N_per_m": 0.0, "outer_atoms_move_out_from_slab_middle_A": {"Pb": -0.13, "Te": -0.04}}, "ground_state": {"method": "r²SCAN+rVV10", "program": "dft", "energy_above_hull_meV_per_atom": 63, "magnetic_order": "none"}, "notes_on_the_results": {"notes": ["The atoms of so soft a crystal can stay where the learned potential left them, with forces under the limit, so the outer atoms' moves are unsure.", "Another cut of this face gives 0.33 J/m², as the mean of its two sides."]}, "run_times": {"this_property": ["The learned potential PET-OMat, first guess at the structure, which DFT may not use (4 atoms): 7 s on 4 vCPUs (Intel Xeon).", "The learned potential PET-OMat, screening and relaxations of candidate slabs, 3 runs (at most 112 atoms): from 23 s (1 face) to 2.2 min (13 faces) on 16 vCPUs (Intel Xeon), summing to 3.0 min.", "r²SCAN+rVV10 relaxation in a fixed cell, 4 runs (cell with vacuum): from 9 s (8 atoms, 64 k-points, 5 steps) to 1.9 min (48 atoms, 18 k-points, 6 steps) on 16 vCPUs (AMD EPYC), summing to 4.2 min.", "r²SCAN+rVV10 single point (24 atoms, 81 k-points, cell with vacuum): 5 s on one H100 GPU.", "r²SCAN+rVV10 single point, 6 runs: from 15 s (4 atoms, 1,584 k-points) to 2.4 min (20 atoms, 81 k-points, cell with vacuum) on 4 vCPUs (Intel Xeon), summing to 8.0 min.", "r²SCAN+rVV10 single point (48 atoms, 36 k-points, cell with vacuum): 1.8 min on 16 vCPUs (AMD EPYC).", "r²SCAN+rVV10 relaxation in a fixed cell (16 atoms, 32 k-points, cell with vacuum, 7 steps): 54 s on 16 vCPUs (Intel Xeon).", "r²SCAN+rVV10 single point, 2 runs: 18 s (8 atoms, 792 k-points) and 41 s (16 atoms, 72 k-points, cell with vacuum) on 16 vCPUs (Intel Xeon).", "Together these used 3.4 vCPU-hours and 5 s of an H100.", "These runs were for 5 cuts of its faces together."]}}